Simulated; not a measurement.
{"formula": "Li4Pt2AlGe", "space_group": "P-4m2", "property": "electric field gradients and quadrupole couplings", "method": {"name": "r²SCAN", "program": "dft", "known_error": "These runs use's own PAW data, which differ from the ground state's."}, "notes": ["The gradients are for atoms at rest. Vzz is the tensor's principal value of largest size. A coupling is the size of eQVzz/h, for the isotope's tabulated quadrupole moment Q (Stone, IAEA, INDC(NDS)-0833, 2021). A site's number counts its element's sites in the structure's order.", "Spin–orbit coupling is left out, which can move the gradients at and beside Pt. In our tests it moved some heavy elements' by next to nothing, and Bi's in Bi₂Se₃ by over half.", "We haven't compared a gradient at Pt with measurement, so the known error doesn't cover it."], "caution": "Some of these results are doubtful; see the notes after them.", "values": {"sites": {"Li1": {"Vzz_1e21_V_per_m2": 0.04, "asymmetry": 0.0, "isotope": "7Li", "quadrupole_coupling_size_MHz": 0.039, "highest_NQR_line_MHz": 0.02}, "Li2": {"Vzz_1e21_V_per_m2": -0.04}, "Li3": {"Vzz_1e21_V_per_m2": -0.01}, "Pt": {"Vzz_1e21_V_per_m2": 4.58, "asymmetry": 0.89, "Vzz_axis": "at right angles to c"}, "Al": {"Vzz_1e21_V_per_m2": -0.13, "asymmetry": 0.0, "isotope": "27Al", "quadrupole_coupling_size_MHz": 0.458, "highest_NQR_line_MHz": 0.137}, "Ge": {"Vzz_1e21_V_per_m2": 1.2, "asymmetry": 0.0, "isotope": "73Ge", "quadrupole_coupling_size_MHz": 5.71, "highest_NQR_line_MHz": 0.951}}}, "structure": {"cell": {"a": 4.246, "c": 6.006}, "sites": [["Li", "1a", 0, 0, 0], ["Li", "1c", 0.5, 0.5, 0.5], ["Li", "2g", 0, 0.5, 0.255], ["Pt", "2g", 0, 0.5, 0.7499], ["Al", "1b", 0.5, 0.5, 0], ["Ge", "1d", 0, 0, 0.5]], "relaxed_in": "r²SCAN", "starting_structure": "a calculated one from the Open Quantum Materials Database"}, "ground_state": {"method": "r²SCAN", "program": "dft", "energy_above_hull_meV_per_atom": 14, "magnetic_order": "none"}, "notes_on_the_results": {"notes": ["At Pt, a coarser mesh of k-points changes the gradient by 8%.", "By Löwdin's projections in the DFT code, Pt's d orbitals hold 9.19 electrons, and dxy + dx²−y² − (dxz + dyz)/2 − dz² is −0.02, with z along the axis of Vzz. These counts move charge from anions to cations, so they compare only between sites with like neighbours, and to about 0.03 electron. A positive imbalance makes Vzz more positive, but uneven p orbitals, which aren't counted, often outweigh it.", "The gradient at Pt is what is left of large parts that cancel.", "At Li1, Li2, Li3, Al and Ge, a coarser mesh of k-points may change the gradient by up to a quarter, or by 0.04 × 10²¹ V/m² where it is small.", "At Li2 the asymmetry comes out as 0.00, and 7Li's coupling and highest NQR line as 0.038 and 0.019 MHz. Only Vzz is given as a value, and it shows only that the gradient is near zero, since in a metal so small a one may be mostly the k-mesh's noise.", "At Li3 the asymmetry comes out as 0.88, and 7Li's coupling and highest NQR line as 0.0097 and 0.0054 MHz. Only Vzz is given as a value, and it shows only that the gradient is near zero, since in a metal so small a one may be mostly the k-mesh's noise.", "Where the asymmetry is near 1, Vzz's sign and axis say little."]}, "run_times": {"this_property": ["r²SCAN single point with electric field gradients (8 atoms, 3,528 k-points): 91 s on 4 vCPUs (Intel Xeon).", "r²SCAN single point with electric field gradients on a coarser k-mesh as a check (8 atoms, 1,694 k-points): 26 s on 4 vCPUs (Intel Xeon).", "r²SCAN single point (8 atoms, 768 k-points): 19 s on 4 vCPUs (Intel Xeon).", "Together these used 9.1 vCPU-minutes."]}}